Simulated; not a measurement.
{"formula": "CsCr5S8", "space_group": "C2/m", "property": "dielectric response", "method": {"name": "r²SCAN finite displacements for the vibrations and the Born charges, by forces and Berry phases, and HSE06 perturbation theory for the electronic permittivity, at 0 K, in its magnetic order", "program": "dft", "known_error": "In our tests of this method on magnetic insulators in which HSE06 gave a value, most of them with a U, the electronic permittivity was typically 5% from the measured one (12 crystals, whose mean errors reached 10%), and the static one typically 7% (15, many measured at room temperature, whose mean errors reached 21%)."}, "notes": ["Perturbation theory here doesn't take r²SCAN with spin, so the electronic permittivity is HSE06's, on the same structure.", "The indices and the reflectance, at normal incidence, hold well below the gap and above the vibrations, and the polarisability is by Clausius and Mossotti's relation. A single permittivity is a mean over directions, and the single index and the reflectance follow from the mean electronic permittivity. The principal indices are listed lowest first, and the birefringence is their spread.", "Tensors have x along a and y in the plane of a and b, and a Born tensor is that of the atom at its site's listed position, with a row for each direction of the field. An element's sites are numbered in the structure's order.", "The listed frequencies are harmonic, at Γ and transverse, with each degenerate set given once. Stability away from Γ wasn't calculated.", "The remaining notes are on the crystal's structure and ground state.", "r²SCAN can choose the wrong magnetic order, or give one to a crystal that really has none."], "caution": "Some of these results are doubtful; see the notes after them.", "values": {"static_permittivity": 11.7, "electronic_permittivity": 7.68, "ionic_permittivity": 4.01, "refractive_index": 2.77, "principal_refractive_indices": [2.61, 2.764, 2.932], "birefringence": 0.322, "reflectance_below_the_gap": 0.221, "electronic_polarisability_Å3_per_formula_unit": 44.5, "static_permittivity_tensor": [[10.8, 0, 0.7], [0, 13.1, 0], [0.7, 0, 11.1]], "electronic_permittivity_tensor": [[7.29, 0, 0.41], [0, 8.6, 0], [0.41, 0, 7.16]], "born_charges_e": [{"site": "Cs", "mean": 1.6, "tensor": [[1.79, 0, -0.07], [0, 1.09, 0], [0.01, 0, 1.93]]}, {"site": "Cr1", "mean": 2.57, "tensor": [[3.63, 0, 0.33], [0, 2.84, 0], [0.31, 0, 1.25]]}, {"site": "Cr2", "mean": 2.36, "tensor": [[2.54, 0, -0.13], [0, 3.09, 0], [-0.08, 0, 1.45]]}, {"site": "Cr3", "mean": 2.54, "tensor": [[1.29, 0, 0.49], [0, 2.91, 0], [0.67, 0, 3.43]]}, {"site": "S1", "mean": -1.89, "tensor": [[-2.45, 0, -0.74], [0, -1.38, 0], [-0.87, 0, -1.83]]}, {"site": "S2", "mean": -2.16, "tensor": [[-1.38, 0, 0.35], [0, -3.08, 0], [0.56, 0, -2.02]]}, {"site": "S3", "mean": -1.44, "tensor": [[-1.06, 0, -0.19], [0, -1.69, 0], [-0.34, 0, -1.55]]}, {"site": "S4", "mean": -1.51, "tensor": [[-1.65, 0, 0.09], [0, -1.81, 0], [-0.09, 0, -1.07]]}], "infrared_active_frequencies_cm-1": [56, 60, 75, 102, 105, 156, 157, 177, 219, 250, 255, 296, 305, 306, 309, 318, 329, 331, 337, 357, 369], "permittivity_that_each_adds": [0.15, 0.36, 0.26, 0.1, 0.01, 0.2, 0.02, 0.0, 0.04, 0.45, 0.23, 0.01, 0.26, 0.1, 0.24, 0.32, 0.39, 0.54, 0.23, 0.05, 0.05], "other_optical_frequencies_cm-1": [127, 127, 146, 156, 178, 228, 253, 259, 271, 279, 293, 301, 302, 307, 321, 331, 354, 367], "highest_polar_longitudinal_frequency_cm-1": 388}, "structure": {"cell": {"a": 18.07, "b": 3.516, "c": 8.819, "beta": 105.23}, "sites": [["Cs", "2a", 0, 0, 0], ["Cr", "2d", 0, 0.5, 0.5], ["Cr", "4i", 0.1617, 0, 0.4847], ["Cr", "4i", 0.2055, 0, 0.833], ["S", "4i", 0.0762, 0, 0.6494], ["S", "4i", 0.2597, 0, 0.3403], ["S", "4i", 0.3269, 0, 0.0164], ["S", "4i", 0.4106, 0, 0.6599]], "relaxed_in": "r²SCAN", "starting_structure": "a measured one from the Crystallography Open Database"}, "ground_state": {"method": "r²SCAN", "program": "dft", "energy_above_hull_meV_per_atom": 0, "magnetic_order": "antiferromagnetic"}, "notes_on_the_results": {"notes": ["Of the 4.01 that the ions add to the mean permittivity, 0.54 comes from the vibration at 331 cm⁻¹ (kinetic energy 61% S and 39% Cr), 0.45 from that at 250 cm⁻¹ (90% S) and 0.39 from that at 329 cm⁻¹ (51% S and 49% Cr). The lowest vibration that adds 0.1 or more is at 56 cm⁻¹ (79% Cs and 11% Cr), and adds 0.15. The polar vibrations' mean frequency, weighted by what each adds and taken over inverse squares, is 127 cm⁻¹.", "The lowest optical vibration's kinetic energy is 79% Cs and 11% Cr, and the highest one's 57% S and 43% Cr.", "Where the gap without exact exchange is narrow or closed, as it is here, HSE06's electronic permittivity can be far off.", "The structure's symmetry forbids piezoelectricity.", "A comparison in PBEsol, with a U of 2.8 eV on Cr, on the crystal relaxed again, gave no result. One of its runs stopped before its end. That relaxation, and any run in PBEsol with phonons or Berry phases, count in this record's times, but not in its values.", "The remaining notes are on the crystal's structure and ground state.", "Learned potentials relaxed some other structures of this formula and put them higher, and DFT didn't calculate them, so one may still be lower.", "Without a U, the gap in r²SCAN of a compound with moments on an open d shell can be several times too narrow."]}, "run_times": {"this_property": ["r²SCAN finite-difference Γ-point phonons with their ground state (28 atoms, 54 k-points, spin-polarised): 19 min on 16 vCPUs (Intel Xeon).", "r²SCAN single point with Berry-phase polarisation, 29 runs (28 atoms, 11×11×11 k-mesh, spin-polarised): 4.6 to 23 min each on 32 vCPUs, summing to 5.7 h.", "HSE06 single point (28 atoms, 24 k-points, spin-polarised): 2.7 min on 16 vCPUs (Intel Xeon).", "HSE06 DFPT permittivity and Born charges with their ground state (28 atoms, 24 k-points, further k-points of its own for the field's response, spin-polarised): 91 min on 32 vCPUs (Intel Xeon).", "PBEsol+U single point, 2 runs (28 atoms, spin-polarised): 13 s (40 k-points) and 18 s (96 k-points) on 16 vCPUs (AMD EPYC).", "PBEsol+U relaxation (28 atoms, 40 k-points, spin-polarised, 5 steps): 23 s on 16 vCPUs (AMD EPYC).", "PBEsol+U single point with band energies, 3 runs (28 atoms, 96 k-points, spin-polarised): from 26 s (bands at 15 k-points) to 36 s (bands at 27 k-points) on 16 vCPUs (AMD EPYC), summing to 97 s.", "PBEsol+U DFPT Γ-point phonons, permittivity and Born charges with their ground state, unfinished (28 atoms, 54 k-points, spin-polarised): 2.1 h on 16 vCPUs (Intel Xeon).", "Together these used 271 vCPU-hours."]}}